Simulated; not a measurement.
{"material": "monolayer Bi₂Se₃ on Ru(11-20)", "family": "contacts to monolayer semiconductors", "design": {"channel": "Bi2Se3", "contact": "Ru", "face": "(11-20)"}, "system": "monolayer Bi₂Se₃ on Ru(11-20)", "channel": "Bi₂Se₃", "contact": "Ru", "contact_structure": "hcp", "contact_face": "(11-20)", "method": "One unstrained sheet on a slab of the contact, relaxed in r²SCAN+rVV10 by our DFT code, with 0.1 eV of Gaussian smearing, from a structure that the learned potential PET-MAD had chosen and relaxed. The Fermi level and the electrostatic potential are from r²SCAN+rVV10 single points in our DFT code. The work of separation is from r²SCAN+rVV10 single points on the whole and its two parts, in our DFT code. The free sheet's HSE06 band edges, from our DFT code, with spin–orbit shifts from HSE06 runs with and without the coupling in our DFT code, are placed by the electrostatic potential at the sheet's innermost atoms. The values are the cells' weighted mean. The check against measurements used spin–orbit shifts from r²SCAN+rVV10 in VASP, and wasn't repeated with the shifts that are used here.", "check_against_measurements": {"summary": "Against published spectra of 18 monolayers on clean conductors (such as those of Bruix et al.), hole barriers were 0.20 eV off (root mean square, and 0.64 at worst), and the change from one channel to another 0.13 eV off, while three monolayer transistors' electron barriers (Xing et al. and Liu et al.) were 0.16 to 0.63 eV under the calculated ones. The change from one contact to another is much less sure: in those spectra it was 0.23 eV off, no better than predicting no change (0.20), and in devices, mostly of thicker flakes that were calculated as one sheet, it was 0.34 eV off against 0.42, a gain that rests on one laboratory's series, with only 5 of 14 large calculated changes measured at half their size or more. One more measured contact gave no result, as its relaxation didn't settle. A later comparison, with one spectrum each of MoSSe, WSSe, PtTe₂, phosphorene, arsenene and PbI₂ (such as that of Sakano et al.), was worse: their hole barriers were 0.38 eV off (0.73 for phosphorene), and a change of channel 0.41 eV, against 0.73 for predicting none. Beyond those, only the dichalcogenides of Mo and W, PtSe₂, InSe and GaSe were compared. The other properties, the metallic compounds and most of the other contacts weren't.", "properties": {"electron barrier": {"bar": "missed, with an error of 0.23 eV in a change of contact in spectra, against 0.20 for predicting no change, though it met the bar in devices and, over all the spectra, for a change of channel", "least_change_taken_as_resolved": "0.45 eV"}, "hole barrier": {"bar": "missed, with an error of 0.23 eV in a change of contact in spectra, against 0.20 for predicting no change, though it met the bar in devices and, over all the spectra, for a change of channel", "least_change_taken_as_resolved": "0.45 eV"}}, "failed": {"a barrier's change between two contacts, against spectra": "an error in a change of 0.23 eV, against a bar of 0.40 and 0.20 for predicting no change, though it beat that against devices"}}, "limits": "This is an ideal, clean and static contact to an undoped sheet, unlike a metal that is evaporated straight onto one. The free sheet's edges are moved rigidly, which leaves out the contact's screening of the gap and the mixing of their states. Barriers read from transistors can be far lower. Only pure Fe, Co and Ni have spin, and no charge density wave is looked for, though a contact's free top layer can relax into one. The sheet can shift one thin slab's work function by up to about 0.3 eV.", "caution": "Some of these results are doubtful; see the notes after them.", "definitions": "The electron barrier is the sheet's conduction edge less the Fermi level, and the hole barrier the Fermi level less its valence edge. The spacing is between the two facing planes of atoms. The work of separation parts the two without letting either relax.", "free_sheet": {"structure": "quintuple layer", "lattice_A": [4.129, 4.129], "ionisation_energy_eV": 6.283, "electron_affinity_eV": 5.511}, "values": {"electron_barrier_eV": -0.597, "hole_barrier_eV": 1.369, "work_function_of_slab_underside_eV": 4.475, "vacuum_level_change_on_adding_sheet_eV": 0.588, "rigid_work_of_separation_J_per_m2": 4.838, "spacing_between_outer_planes_A": 1.383}, "cells": [{"contact_thickness": "6 planes", "contact_strains": [0.021, -0.0289], "area_A2": 59.07, "weight": 0.5, "values": {"electron_barrier_eV": -0.599, "hole_barrier_eV": 1.371, "work_function_of_slab_underside_eV": 4.509, "vacuum_level_change_on_adding_sheet_eV": 0.552, "rigid_work_of_separation_J_per_m2": 4.835, "spacing_between_outer_planes_A": 1.383}, "largest_force_eV_per_A": 0.039, "structure_from_learned_potential": {"cell_A": [[4.129, 0.0, 0.0], [0.0, 14.305, 0.0], [0.0, 0.0, 29.919]], "symbols": ["Bi", "Bi", "Se", "Se", "Se", "Bi", "Bi", "Se", "Se", "Se", "Bi", "Bi", "Se", "Se", "Se", "Bi", "Bi", "Se", "Se", "Se", "Ru", "Ru", "Ru", "Ru", "Ru", "Ru", "Ru", "Ru", "Ru", "Ru", "Ru", "Ru", "Ru", "Ru", "Ru", "Ru", "Ru", "Ru", "Ru", "Ru", "Ru", "Ru", "Ru", "Ru", "Ru", "Ru", "Ru", "Ru", "Ru", "Ru", "Ru", "Ru", "Ru", "Ru", "Ru", "Ru"], "positions_A": [[3.147, 1.813, 21.233], [5.585, 2.68, 17.586], [3.145, 4.187, 19.319], [4.051, 2.555, 14.757], [5.168, 3.015, 22.914], [5.256, 5.284, 21.434], [7.61, 6.917, 17.341], [5.341, 7.781, 19.32], [5.339, 5.426, 15.736], [7.253, 6.561, 22.92], [3.23, 8.998, 21.371], [4.705, 9.855, 17.489], [3.236, 11.277, 19.33], [2.082, 8.675, 14.841], [5.285, 10.213, 22.854], [5.211, 12.543, 21.187], [6.234, 14.245, 15.863], [5.132, 14.979, 19.398], [4.129, 11.839, 14.913], [7.378, 13.678, 22.779], [0.006, 9.486, 13.631], [0.019, 4.744, 13.636], [0.004, -0.178, 13.808], [2.066, 11.138, 13.633], [2.08, 6.45, 13.652], [2.043, 1.593, 13.665], [0.001, 11.938, 12.247], [0.001, 7.16, 12.293], [-0.006, 2.423, 12.251], [2.067, 13.503, 12.329], [2.069, 8.723, 12.244], [2.072, 3.99, 12.308], [0.0, 14.305, 10.962], [0.0, 9.537, 10.962], [0.0, 4.768, 10.962], [2.065, 1.589, 10.962], [2.065, 11.126, 10.962], [2.065, 6.358, 10.962], [0.0, 2.384, 9.604], [0.0, 11.921, 9.604], [0.0, 7.152, 9.604], [2.065, 3.974, 9.604], [2.065, 13.51, 9.604], [2.065, 8.742, 9.604], [0.0, 4.768, 8.248], [0.0, 14.305, 8.248], [0.0, 9.537, 8.248], [2.065, 6.358, 8.248], [2.065, 1.589, 8.248], [2.065, 11.126, 8.248], [0.0, 7.152, 7.0], [0.0, 2.384, 7.0], [0.0, 11.921, 7.0], [2.065, 8.742, 7.0], [2.065, 3.974, 7.0], [2.065, 13.51, 7.0]]}, "structure_after_dft": {"cell_A": [[4.129, 0.0, 0.0], [0.0, 14.305, 0.0], [0.0, 0.0, 29.919]], "symbols": ["Bi", "Bi", "Se", "Se", "Se", "Bi", "Bi", "Se", "Se", "Se", "Bi", "Bi", "Se", "Se", "Se", "Bi", "Bi", "Se", "Se", "Se", "Ru", "Ru", "Ru", "Ru", "Ru", "Ru", "Ru", "Ru", "Ru", "Ru", "Ru", "Ru", "Ru", "Ru", "Ru", "Ru", "Ru", "Ru", "Ru", "Ru", "Ru", "Ru", "Ru", "Ru", "Ru", "Ru", "Ru", "Ru", "Ru", "Ru", "Ru", "Ru", "Ru", "Ru", "Ru", "Ru"], "positions_A": [[3.149, 1.739, 21.139], [5.517, 2.603, 17.573], [3.144, 4.086, 19.223], [4.045, 2.556, 14.779], [5.148, 2.97, 22.802], [5.259, 5.221, 21.285], [7.617, 6.975, 17.274], [5.386, 7.767, 19.288], [5.354, 5.403, 15.765], [7.269, 6.496, 22.768], [3.243, 8.959, 21.286], [4.825, 9.873, 17.506], [3.204, 11.249, 19.257], [2.095, 8.628, 14.845], [5.311, 10.118, 22.822], [5.186, 12.467, 21.199], [6.234, 14.265, 15.856], [5.113, 14.85, 19.347], [4.128, 11.821, 14.93], [7.34, 13.63, 22.741], [0.011, 9.489, 13.665], [0.01, 4.727, 13.662], [-0.001, -0.175, 13.836], [2.064, 11.13, 13.648], [2.074, 6.433, 13.691], [2.034, 1.592, 13.68], [-0.0, 11.966, 12.273], [0.004, 7.16, 12.318], [-0.013, 2.422, 12.269], [2.067, 13.484, 12.342], [2.071, 8.688, 12.264], [2.065, 3.975, 12.318], [0.0, 14.305, 11.0], [0.0, 9.537, 11.0], [0.0, 4.768, 11.0], [2.065, 1.589, 11.0], [2.065, 11.126, 11.0], [2.065, 6.358, 11.0], [0.0, 2.384, 9.632], [0.0, 11.921, 9.632], [0.0, 7.152, 9.632], [2.065, 3.974, 9.632], [2.065, 13.51, 9.632], [2.065, 8.742, 9.632], [0.0, 4.768, 8.285], [0.0, 14.305, 8.285], [0.0, 9.537, 8.285], [2.065, 6.358, 8.285], [2.065, 1.589, 8.285], [2.065, 11.126, 8.285], [0.0, 7.152, 7.002], [0.0, 2.384, 7.002], [0.0, 11.921, 7.002], [2.065, 8.742, 7.002], [2.065, 3.974, 7.002], [2.065, 13.51, 7.002]]}}, {"contact_thickness": "7 planes", "contact_strains": [0.021, -0.0289], "area_A2": 59.07, "weight": 0.5, "values": {"electron_barrier_eV": -0.595, "hole_barrier_eV": 1.366, "work_function_of_slab_underside_eV": 4.441, "vacuum_level_change_on_adding_sheet_eV": 0.623, "rigid_work_of_separation_J_per_m2": 4.84, "spacing_between_outer_planes_A": 1.382}, "largest_force_eV_per_A": 0.023, "structure_from_learned_potential": {"cell_A": [[4.129, 0.0, 0.0], [0.0, 14.305, 0.0], [0.0, 0.0, 31.287]], "symbols": ["Bi", "Bi", "Se", "Se", "Se", "Bi", "Bi", "Se", "Se", "Se", "Bi", "Bi", "Se", "Se", "Se", "Bi", "Bi", "Se", "Se", "Se", "Ru", "Ru", "Ru", "Ru", "Ru", "Ru", "Ru", "Ru", "Ru", "Ru", "Ru", "Ru", "Ru", "Ru", "Ru", "Ru", "Ru", "Ru", "Ru", "Ru", "Ru", "Ru", "Ru", "Ru", "Ru", "Ru", "Ru", "Ru", "Ru", "Ru", "Ru", "Ru", "Ru", "Ru", "Ru", "Ru", "Ru", "Ru", "Ru", "Ru", "Ru", "Ru"], "positions_A": [[3.229, -0.532, 22.702], [4.666, 0.307, 18.85], [3.222, 1.744, 20.698], [2.094, -0.87, 16.19], [5.276, 0.656, 24.217], [5.217, 2.993, 22.582], [6.232, 4.706, 17.221], [5.198, 5.427, 20.782], [4.139, 2.301, 16.269], [7.386, 4.146, 24.157], [3.206, 6.583, 22.609], [5.581, 7.434, 18.969], [3.183, 8.926, 20.665], [4.038, 7.336, 16.116], [5.236, 7.787, 24.287], [5.306, 10.044, 22.785], [7.585, 11.685, 18.69], [5.317, 12.543, 20.689], [5.33, 10.206, 17.09], [7.3, 11.326, 24.25], [0.018, 9.518, 14.988], [-0.002, 4.586, 15.163], [0.012, -0.051, 14.988], [2.079, 11.217, 15.003], [2.035, 6.362, 15.028], [2.072, 1.604, 14.99], [0.004, 11.929, 13.64], [-0.009, 7.188, 13.606], [0.003, 2.401, 13.599], [2.072, 13.492, 13.595], [2.069, 8.756, 13.658], [2.065, 3.968, 13.681], [0.0, 14.305, 12.32], [0.0, 9.537, 12.32], [0.0, 4.768, 12.32], [2.065, 1.589, 12.32], [2.065, 11.126, 12.32], [2.065, 6.358, 12.32], [0.0, 2.384, 10.961], [0.0, 11.921, 10.961], [0.0, 7.152, 10.961], [2.065, 3.974, 10.961], [2.065, 13.51, 10.961], [2.065, 8.742, 10.961], [0.0, 4.768, 9.597], [0.0, 14.305, 9.597], [0.0, 9.537, 9.597], [2.065, 6.358, 9.597], [2.065, 1.589, 9.597], [2.065, 11.126, 9.597], [0.0, 7.152, 8.246], [0.0, 2.384, 8.246], [0.0, 11.921, 8.246], [2.065, 8.742, 8.246], [2.065, 3.974, 8.246], [2.065, 13.51, 8.246], [0.0, 9.537, 7.0], [0.0, 4.768, 7.0], [0.0, 14.305, 7.0], [2.065, 11.126, 7.0], [2.065, 6.358, 7.0], [2.065, 1.589, 7.0]]}, "structure_after_dft": {"cell_A": [[4.129, 0.0, 0.0], [0.0, 14.305, 0.0], [0.0, 0.0, 31.287]], "symbols": ["Bi", "Bi", "Se", "Se", "Se", "Bi", "Bi", "Se", "Se", "Se", "Bi", "Bi", "Se", "Se", "Se", "Bi", "Bi", "Se", "Se", "Se", "Ru", "Ru", "Ru", "Ru", "Ru", "Ru", "Ru", "Ru", "Ru", "Ru", "Ru", "Ru", "Ru", "Ru", "Ru", "Ru", "Ru", "Ru", "Ru", "Ru", "Ru", "Ru", "Ru", "Ru", "Ru", "Ru", "Ru", "Ru", "Ru", "Ru", "Ru", "Ru", "Ru", "Ru", "Ru", "Ru", "Ru", "Ru", "Ru", "Ru", "Ru", "Ru"], "positions_A": [[3.256, -0.575, 22.644], [4.835, 0.343, 18.868], [3.219, 1.718, 20.625], [2.103, -0.91, 16.201], [5.325, 0.581, 24.186], [5.202, 2.929, 22.569], [6.238, 4.726, 17.218], [5.132, 5.311, 20.71], [4.125, 2.274, 16.3], [7.355, 4.1, 24.106], [3.166, 6.508, 22.499], [5.523, 7.363, 18.932], [3.155, 8.853, 20.572], [4.046, 7.326, 16.122], [5.167, 7.742, 24.159], [5.276, 9.993, 22.641], [7.63, 11.753, 18.63], [5.4, 12.539, 20.65], [5.355, 10.177, 17.113], [7.284, 11.263, 24.126], [0.012, 9.5, 15.014], [-0.001, 4.58, 15.194], [0.014, -0.039, 15.019], [2.071, 11.207, 15.045], [2.034, 6.352, 15.038], [2.064, 1.6, 15.0], [0.006, 11.927, 13.665], [-0.012, 7.18, 13.622], [-0.0, 2.421, 13.619], [2.073, 13.477, 13.618], [2.064, 8.748, 13.668], [2.066, 3.962, 13.697], [0.0, 14.305, 12.346], [0.0, 9.537, 12.346], [0.0, 4.768, 12.346], [2.065, 1.589, 12.346], [2.065, 11.126, 12.346], [2.065, 6.358, 12.346], [0.0, 2.384, 10.989], [0.0, 11.921, 10.989], [0.0, 7.152, 10.989], [2.065, 3.974, 10.989], [2.065, 13.51, 10.989], [2.065, 8.742, 10.989], [0.0, 4.768, 9.623], [0.0, 14.305, 9.623], [0.0, 9.537, 9.623], [2.065, 6.358, 9.623], [2.065, 1.589, 9.623], [2.065, 11.126, 9.623], [0.0, 7.152, 8.279], [0.0, 2.384, 8.279], [0.0, 11.921, 8.279], [2.065, 8.742, 8.279], [2.065, 3.974, 8.279], [2.065, 13.51, 8.279], [0.0, 9.537, 7.002], [0.0, 4.768, 7.002], [0.0, 14.305, 7.002], [2.065, 11.126, 7.002], [2.065, 6.358, 7.002], [2.065, 1.589, 7.002]]}}], "notes_on_the_results": {"notes": ["in the first cell, the atoms of the sheet's lowest plane lie from 1.08 to 2.07 Å over the contact's top plane, and the barriers are means over places that differ by up to 0.60 eV", "in the second cell, the atoms of the sheet's lowest plane lie from 1.07 to 2.06 Å over the contact's top plane, and the barriers are means over places that differ by up to 0.59 eV", "in the slab's own method the sheet's conduction edge lies at −0.09 eV from the Fermi level, so with 0.1 eV of smearing electrons enter that band and hold the Fermi level there; the electron barrier uses HSE06's edge with its spin–orbit shift, which lies at −0.51 eV from that one", "a negative electron barrier means that there is none, and its size is overstated, by up to 0.51 eV, since in the slab's own method, which has no spin–orbit coupling, that band begins to fill so much later", "a bond in the sheet has changed by over 10%, so the barriers only say where the free sheet's edges would lie"]}, "run_times": ["starting structure from the learned potential PET-MAD, 2 runs (56 to 62 atoms): 87 to 95 s each on 16 vCPUs (AMD EPYC).", "r²SCAN+rVV10 relaxation in our DFT code, 2 runs (56 to 62 atoms): 759 to 814 s each on 16 vCPUs (Intel Xeon).", "r²SCAN+rVV10 single point in our DFT code, 2 runs (56 to 62 atoms): 159 to 283 s each on 16 vCPUs (AMD EPYC, Intel Xeon).", "r²SCAN+rVV10 single points on the whole and its two parts in our DFT code, 2 runs (56 to 62 atoms): 194 to 262 s each on 16 vCPUs (AMD EPYC).", "HSE06 run on the free sheet of Bi₂Se₃ for its spin–orbit shifts, without the coupling, started from r²SCAN, in our DFT code (5 atoms): 58 s on 16 vCPUs (Intel Xeon).", "HSE06 run on the free sheet of Bi₂Se₃ for its spin–orbit shifts, with the coupling, started from r²SCAN, in our DFT code (5 atoms): 725 s on 16 vCPUs (Intel Xeon)."]}